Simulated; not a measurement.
{"material": "amorphous SiO₂/largely crystalline HfO₂ with an oxide layer of 75% Sc and 25% Bi", "family": "dipole layers between amorphous silica and largely crystalline hafnia", "design": {"dopant": "Bi", "codopant": "Sc", "share": 75}, "added_cations_1e14_per_cm2": {"Bi": 1.81, "Sc": 5.44}, "method": "Learned potentials made this structure. NEP89 quenched the two films, and PET-MAD relaxed them, and then, with every mass set to 25 u, melted the middle of the stack at 5000 K, held it at 3200 K for 4.5 ps, cooled it to 1400 K in 9 ps and then to 100 K, and relaxed it. r²SCAN at 500 eV (PAW, Γ point, dipole correction) then relaxed it for up to 12 steps, towards 0.12 eV/Å. Atoms tagged 0 stayed where the potentials put them, and those tagged 2 moved as one body. The undoped stacks' and crystalline oxides' values were calculated beforehand in the DFT code, with the same PAW files. A threshold shift is the vacuum step of a blank, which is the same stack with a layer of HfO₂, less this stack's.", "check_against_measurements": "This method missed its check: for six elements, differences between mean shifts were 0.32 V off, where 0.25 was allowed and predicting no change gives 0.44. That supports a large change's direction, and not its size. The other quantities are unchecked. No measured shift was compared for Bi. Measured with Sc alone, in other stacks: −0.05 V for a whole film of its oxide, with fixed charge taken out (Adachi et al., ECS Transactions 11(4), 157, 2007).", "limits": "There is no silicon channel, gate metal or fixed charge, and the layer was put at the interface by hand. The potentials have no explicit long-range electrostatics. PET-MAD's energies favour large dipoles more than r²SCAN's do, so it probably exaggerates differences between layers. The slab's free faces can set its gap. The melt's height is fixed by an assumed volume for each oxide, which the added thickness mostly repeats.", "note": "This is one small glass. Its step scatters from glass to glass by 0.6 to 1.2 V, depending on the layer, so only the mean of many is a prediction. A state's shares are as the DFT code divides it among the atoms, and another division would give other shares.", "zero_of_the_shifts": "The blank only adds HfO₂ to HfO₂, which should shift nothing, yet its vacuum step lies 0.26 ± 0.05 V from that of the stack with no layer, for an unknown cause. So the zero of these shifts is unsure by about that much, and those from the blank were mostly more negative than the measured ones.", "threshold_shift_of_all_cells_V": {"mean": -0.292, "standard_error": 0.066, "cells": 126, "mean_from_the_stack_with_no_layer": -0.022}, "r2SCAN": {"vacuum_step_hafnia_less_silica_eV": -1.24, "slab_gap_eV": 4.056, "highest_filled_state_shares": {"O": 0.95, "Si": 0.0, "Hf": 0.05, "Sc": 0.0, "Bi": 0.0}, "lowest_empty_state_shares": {"O": 0.45, "Si": 0.01, "Hf": 0.05, "Sc": 0.11, "Bi": 0.38}, "threshold_shift_V": -1.145, "largest_force_left_eV_per_angstrom": 0.077, "dopants": {"Bi": {"effective_coordination_number": 4.97, "oxygen_bond_angstrom": 2.331, "share_of_its_oxygens_on_Si": 0.5, "share_of_its_oxygens_on_Hf": 0.42}, "Sc": {"effective_coordination_number": 5.03, "oxygen_bond_angstrom": 2.08, "share_of_its_oxygens_on_Si": 0.45, "share_of_its_oxygens_on_Hf": 0.41}}, "Si_O_Si_bridges": 40, "oxygens_on_one_Si": 16, "O_O_bonds": 0}, "structure_from_the_learned_potentials": {"cell_angstrom": [10.5, 10.5, 29.0], "elements": "O Si Si Si O O O Si O O O Si Si O Si O Si Si Si O Si O O Si O O O Si Si O O O O O Si O O Si O O Si O O O O Si O O Si O O O O Si O Si O O O Si Si O O Si O O O O O O O O Hf O O Hf O O O O Hf O O Hf Hf O Hf O O O Hf O Hf O O O O O Hf O Hf O O O Hf O O Hf O O Hf Hf O O Hf O O O O Hf Hf O O O O Hf O Hf O O Hf O O O Hf O O O Hf O Hf O O Hf Sc O O Sc O O O Sc Bi O O O Sc O Sc O Bi O Sc O", "tags": "11100011111001000110111001011001110001011000001100101011000001110010000121212211121221122211111221212111221211112122221122111122221211222222112111111111111111111111", "positions_angstrom": [[0.312, 5.529, 12.362], [3.228, 3.237, 11.316], [6.414, 7.374, 9.245], [1.159, 3.825, 6.018], [6.919, 7.622, 6.034], [6.469, 1.469, 6.255], [9.722, 3.085, 12.235], [0.213, 4.187, 11.474], [7.823, 10.239, 11.008], [6.995, 6.608, 10.534], [4.034, 9.764, 11.432], [8.874, 3.632, 6.343], [10.361, 4.846, 8.519], [7.968, 8.927, 15.449], [3.841, 4.795, 5.822], [1.033, 4.197, 7.605], [7.846, 0.888, 6.932], [7.222, 0.911, 10.043], [4.697, 9.842, 9.944], [4.77, 3.497, 5.423], [8.05, 3.198, 12.085], [10.122, 0.671, 10.46], [5.672, 6.221, 12.911], [8.081, 8.376, 6.917], [1.217, 0.791, 8.255], [7.553, 2.335, 10.783], [1.856, 8.238, 7.435], [9.745, 4.91, 17.246], [0.63, 10.401, 9.445], [8.982, 2.022, 6.637], [10.392, 9.069, 8.887], [10.067, 4.315, 9.992], [5.412, 8.434, 9.873], [8.011, 7.214, 13.148], [2.26, 1.358, 7.152], [3.602, 4.779, 7.421], [3.718, 9.927, 8.645], [9.34, 10.274, 11.59], [2.317, 4.683, 5.229], [4.203, 2.736, 17.102], [2.668, 0.096, 11.677], [7.567, 8.204, 8.477], [1.594, 2.268, 6.003], [10.159, 4.002, 5.392], [4.715, 6.122, 5.5], [6.066, 3.047, 6.306], [3.931, 3.815, 12.623], [5.63, 0.665, 9.931], [0.318, 7.854, 7.911], [0.245, 6.421, 8.684], [9.932, 8.766, 11.823], [8.157, 9.908, 6.376], [2.711, 6.479, 14.089], [4.162, 3.597, 8.363], [1.803, 9.937, 10.441], [7.11, 6.268, 12.149], [7.372, 3.883, 5.782], [3.384, 2.216, 7.964], [7.768, 0.681, 8.518], [3.17, 9.232, 7.269], [5.41, 7.195, 6.51], [4.015, 3.746, 9.964], [7.767, 4.776, 12.001], [1.435, 10.376, 16.264], [5.585, 6.609, 8.025], [2.811, 0.039, 6.376], [1.862, 10.154, 12.994], [9.612, 7.793, 6.79], [8.996, 4.578, 7.666], [4.389, 8.449, 6.578], [5.712, 3.369, 7.878], [3.444, 5.02, 15.952], [4.139, 10.435, 23.342], [0.581, 4.924, 16.332], [5.611, 10.436, 21.957], [2.85, 10.487, 19.549], [2.846, 8.693, 23.714], [8.132, 6.934, 21.763], [9.364, 1.755, 20.075], [6.885, 8.684, 20.079], [7.518, 3.148, 15.386], [8.135, 3.435, 21.764], [9.246, 2.077, 15.497], [4.139, 3.436, 23.345], [6.723, 5.188, 22.248], [9.391, 0.448, 17.95], [3.026, 7.316, 16.013], [5.606, 6.937, 21.955], [0.04, 1.685, 23.765], [0.04, 8.687, 23.767], [5.607, 1.46, 18.164], [1.234, 3.442, 14.294], [7.964, 3.35, 19.624], [6.715, 1.56, 16.25], [6.949, 10.267, 18.038], [2.886, 10.437, 21.756], [5.287, 8.684, 23.77], [1.923, 8.739, 20.083], [9.391, 3.435, 23.345], [4.417, 7.731, 19.476], [1.473, 5.19, 22.243], [1.604, 1.609, 20.121], [6.816, 1.639, 19.959], [1.798, 1.357, 15.658], [1.476, 1.688, 22.242], [0.355, 6.939, 21.952], [4.972, 7.486, 16.516], [6.726, 1.686, 22.25], [4.026, 5.008, 18.942], [8.505, 4.923, 16.14], [5.691, 8.559, 18.327], [8.348, 7.047, 19.562], [5.611, 3.437, 21.958], [7.358, 5.2, 20.119], [1.475, 8.688, 22.24], [0.36, 10.438, 21.951], [0.038, 5.187, 23.768], [5.284, 5.187, 23.771], [10.462, 10.171, 15.546], [2.904, 3.479, 19.627], [9.389, 6.936, 23.344], [8.137, 10.43, 21.764], [9.619, 6.045, 18.376], [1.518, 0.186, 17.921], [7.192, 7.213, 17.862], [8.334, 10.346, 19.643], [2.884, 3.438, 21.761], [9.394, 10.434, 23.344], [8.098, 5.188, 23.718], [8.1, 1.688, 23.719], [0.2, 1.808, 18.615], [2.844, 5.192, 23.714], [9.418, 8.712, 19.682], [1.659, 3.156, 18.072], [6.725, 8.686, 22.248], [2.88, 6.946, 21.758], [0.359, 3.438, 21.952], [2.848, 1.689, 23.713], [4.136, 6.938, 23.343], [5.288, 1.686, 23.77], [2.668, 6.872, 19.566], [6.556, 3.438, 18.095], [8.098, 8.686, 23.721], [4.985, 4.506, 17.228], [9.269, 8.718, 13.907], [7.389, 2.721, 13.475], [0.33, 7.532, 14.208], [8.382, 0.241, 16.296], [2.152, 6.993, 17.675], [1.696, 3.692, 11.153], [5.957, 4.577, 15.371], [2.196, 3.333, 16.137], [7.1, 6.925, 15.607], [2.451, 9.19, 15.883], [9.379, 0.302, 13.128], [9.476, 3.503, 18.149], [0.214, 1.576, 14.253], [4.105, 1.802, 19.604], [0.868, 5.412, 14.309], [4.385, 10.206, 18.226], [1.41, 7.92, 12.422], [3.058, 1.628, 11.447], [4.419, 5.137, 13.912], [1.722, 5.132, 20.176]]}, "structure_after_r2SCAN": {"cell_angstrom": [10.5, 10.5, 29.0], "elements": "O Si Si Si O O O Si O O O Si Si O Si O Si Si Si O Si O O Si O O O Si Si O O O O O Si O O Si O O Si O O O O Si O O Si O O O O Si O Si O O O Si Si O O Si O O O O O O O O Hf O O Hf O O O O Hf O O Hf Hf O Hf O O O Hf O Hf O O O O O Hf O Hf O O O Hf O O Hf O O Hf Hf O O Hf O O O O Hf Hf O O O O Hf O Hf O O Hf O O O Hf O O O Hf O Hf O O Hf Sc O O Sc O O O Sc Bi O O O Sc O Sc O Bi O Sc O", "tags": "11100011111001000110111001011001110001011000001100101011000001110010000121212211121221122211111221212111221211112122221122111122221211222222112111111111111111111111", "positions_angstrom": [[0.186, 5.493, 12.285], [3.178, 3.153, 11.269], [6.413, 7.372, 9.231], [1.159, 3.825, 6.018], [6.919, 7.622, 6.034], [6.469, 1.469, 6.255], [9.673, 3.0, 12.188], [0.163, 4.123, 11.443], [7.773, 10.155, 10.917], [7.008, 6.583, 10.488], [4.02, 9.74, 11.434], [8.874, 3.632, 6.343], [10.361, 4.846, 8.519], [7.82, 8.774, 15.246], [3.841, 4.795, 5.822], [1.033, 4.197, 7.605], [7.846, 0.888, 6.932], [7.18, 0.87, 10.011], [4.681, 9.82, 9.947], [4.77, 3.497, 5.423], [8.001, 3.133, 12.03], [10.114, 0.634, 10.458], [5.694, 6.16, 12.855], [8.081, 8.376, 6.917], [1.217, 0.791, 8.255], [7.524, 2.283, 10.732], [1.856, 8.238, 7.435], [9.559, 4.77, 17.045], [0.629, 10.393, 9.433], [8.982, 2.022, 6.637], [10.392, 9.069, 8.887], [10.046, 4.25, 9.957], [5.404, 8.416, 9.877], [8.056, 7.09, 13.077], [2.26, 1.358, 7.152], [3.602, 4.779, 7.421], [3.718, 9.927, 8.645], [9.275, 10.196, 11.512], [2.317, 4.683, 5.229], [3.986, 2.584, 16.816], [2.618, 0.017, 11.64], [7.567, 8.204, 8.477], [1.594, 2.268, 6.003], [10.159, 4.002, 5.392], [4.715, 6.122, 5.5], [6.066, 3.047, 6.306], [3.928, 3.635, 12.584], [5.588, 0.656, 9.917], [0.318, 7.854, 7.911], [0.245, 6.421, 8.684], [9.876, 8.701, 11.763], [8.157, 9.908, 6.376], [2.664, 6.403, 13.826], [4.162, 3.597, 8.363], [1.795, 9.844, 10.386], [7.126, 6.196, 12.077], [7.372, 3.883, 5.782], [3.384, 2.216, 7.964], [7.768, 0.681, 8.518], [3.17, 9.232, 7.269], [5.41, 7.195, 6.51], [3.985, 3.732, 9.958], [7.742, 4.7, 11.896], [1.244, 10.248, 15.997], [5.585, 6.609, 8.025], [2.811, 0.039, 6.376], [1.785, 10.021, 12.914], [9.612, 7.793, 6.79], [8.996, 4.578, 7.666], [4.389, 8.449, 6.578], [5.712, 3.369, 7.878], [3.257, 4.91, 15.721], [3.846, 10.22, 23.055], [0.409, 4.772, 16.16], [5.319, 10.221, 21.67], [2.579, 10.292, 19.273], [2.554, 8.478, 23.427], [7.839, 6.72, 21.476], [9.09, 1.562, 19.795], [6.606, 8.488, 19.804], [7.322, 3.018, 15.327], [7.842, 3.22, 21.477], [9.065, 1.953, 15.433], [3.847, 3.221, 23.058], [6.431, 4.974, 21.961], [9.157, 0.215, 17.709], [2.857, 7.271, 15.733], [5.314, 6.722, 21.668], [-0.252, 1.47, 23.478], [-0.253, 8.472, 23.48], [5.346, 1.243, 17.881], [1.095, 3.372, 14.083], [7.71, 3.145, 19.348], [6.464, 1.353, 15.993], [6.702, 10.064, 17.756], [2.593, 10.222, 21.469], [4.994, 8.47, 23.483], [1.661, 8.534, 19.793], [9.099, 3.22, 23.058], [4.169, 7.473, 19.162], [1.18, 4.975, 21.956], [1.318, 1.402, 19.842], [6.533, 1.451, 19.658], [1.544, 1.248, 15.418], [1.184, 1.473, 21.954], [0.063, 6.724, 21.665], [4.783, 7.434, 16.197], [6.434, 1.471, 21.963], [3.774, 4.786, 18.711], [8.344, 4.806, 15.925], [5.441, 8.353, 18.05], [8.073, 6.842, 19.304], [5.319, 3.222, 21.671], [7.079, 4.985, 19.827], [1.183, 8.473, 21.953], [0.068, 10.223, 21.664], [-0.255, 4.972, 23.48], [4.992, 4.972, 23.484], [10.273, 9.982, 15.328], [2.623, 3.278, 19.362], [9.096, 6.722, 23.057], [7.845, 10.215, 21.477], [9.424, 5.903, 18.171], [1.287, 0.015, 17.647], [6.931, 6.987, 17.609], [8.076, 10.132, 19.374], [2.591, 3.223, 21.473], [9.101, 10.219, 23.057], [7.805, 4.974, 23.431], [7.808, 1.473, 23.432], [-0.072, 1.62, 18.328], [2.551, 4.977, 23.427], [9.141, 8.506, 19.441], [1.418, 2.94, 17.798], [6.432, 8.472, 21.961], [2.587, 6.731, 21.471], [0.066, 3.224, 21.665], [2.555, 1.474, 23.426], [3.844, 6.723, 23.056], [4.995, 1.471, 23.483], [2.394, 6.676, 19.266], [6.386, 3.247, 17.736], [7.805, 8.471, 23.434], [4.764, 4.349, 17.013], [9.291, 8.663, 13.858], [7.316, 2.662, 13.4], [0.356, 7.452, 14.125], [8.114, 0.077, 16.076], [1.949, 6.875, 17.364], [1.674, 3.704, 11.149], [5.782, 4.452, 15.202], [2.038, 3.188, 15.914], [6.949, 6.796, 15.315], [2.345, 9.151, 15.62], [9.239, 0.251, 13.029], [9.254, 3.363, 17.928], [-0.02, 1.589, 14.077], [3.83, 1.612, 19.302], [0.782, 5.341, 14.198], [4.138, 10.002, 17.985], [1.35, 7.813, 12.268], [2.927, 1.555, 11.338], [4.336, 5.062, 13.774], [1.437, 4.932, 19.88]]}, "run_times": ["melt and quench of 2 cells with the learned potential PET-MAD, 64 runs (164 atoms): 3,296 to 5,388 s each on 4 vCPUs (AMD EPYC).", "r²SCAN relaxation, 126 runs (164 atoms): 92 to 1,962 s each on 16 vCPUs (AMD EPYC, Intel Xeon).", "HSE06 single point, 4 runs (164 atoms): 405 to 858 s each on 16 vCPUs (AMD EPYC, Intel Xeon)."]}